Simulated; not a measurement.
{"formula": "Li4GeS4", "space_group": "Pnma", "property": "relaxed structure and ground state", "method": {"name": "PBE+D3", "program": "dft", "in_general": "The crystal is relaxed with density functional theory in a plane-wave PAW code, using PBE+D3, with spin. That is PBE, a GGA functional, with the D3(BJ) correction for dispersion forces. DFT starts from a learned potential's guess (PET-MAD or PET-OMat) where that lies near the starting structure, and from the starting structure too where the guess goes far. A few collinear magnetic orders are tried wherever a moment survives, and the relaxation keeps the starting symmetry unless such an order lowers it. All this is at 0 K, for perfectly ordered crystals, without zero-point energy, spin–orbit coupling or a Hubbard U."}, "structure": {"cell": {"a": 13.858, "b": 7.61, "c": 6.05}, "sites": [["Li", "4a", 0, 0, 0], ["Li", "4c", 0.0881, 0.25, 0.374], ["Li", "8d", 0.177, 0.4999, 0.8147], ["Ge", "4c", 0.4107, 0.25, 0.8555], ["S", "4c", 0.0641, 0.25, 0.7701], ["S", "4c", 0.4161, 0.25, 0.2222], ["S", "8d", 0.1582, 0.5095, 0.2202]], "relaxed_in": "PBE+D3", "starting_structure": "a measured one from the Crystallography Open Database", "before_relaxation": {"space_group": "Pnma", "cell": {"a": 14.034, "b": 7.755, "c": 6.15}, "sites": [["Li", "4a", 0, 0, 0], ["Li", "4c", 0.0873, 0.25, 0.3685], ["Li", "8d", 0.1768, 0.5027, 0.8003], ["Ge", "4c", 0.4108, 0.25, 0.8506], ["S", "4c", 0.061, 0.25, 0.7685], ["S", "4c", 0.4129, 0.25, 0.2034], ["S", "8d", 0.1572, 0.5149, 0.2242]]}}, "values": {"volume_Å3_per_atom": 17.73, "density_g_per_cm3": 2.38, "formation_energy_eV_per_atom": -1.134, "band_gap_eV": 2.39, "least_direct_gap_eV": 2.47, "magnetic_order": "none"}, "measured": ["Measured at an unlisted temperature: a = 14.034 Å, b = 7.755 Å and c = 6.150 Å (Solid State Ionics 154, 789, 2002; COD 1531922). The relaxed volume is 4.7% smaller. In the measured cell, the relaxed fractional coordinates put every atom within 0.13 Å of its measured place."], "notes_on_the_results": {"notes": ["Relaxed Li₄GeS₄: space group Pnma, 36 atoms in the primitive cell, 17.73 Å³ per atom, 2.38 g/cm³", "Neighbours: Li1 has 6 S (2 at 2.52, 2 at 2.57 and 2 at 2.79 Å) and 2 Li at 2.70 Å [LiS₆ octahedron, uneven bonds, angles 86 to 94°]. Li2 and Li3 have 4 S at 2.36 to 2.48 Å [LiS₄, with angles of 94 to 124°]. Ge has 4 S (3 at 2.22 and 1 at 2.26 Å) [GeS₄ tetrahedron, angles 106 to 113°]. S1 has 1 Ge at 2.26 Å and 5 Li (1 at 2.42, 2 at 2.48 and 2 at 2.52 Å). S2 has 1 Ge at 2.22 Å and 5 Li (2 at 2.37, 1 at 2.45 and 2 at 2.79 Å). S3 has 1 Ge at 2.22 Å and 4 Li at 2.36 to 2.57 Å. The shortest Li–Ge distance is 2.95 Å.", "Formation energy: −1.134 eV per atom, from bcc Li (space group Im-3m), Ge (space group Fd-3m) and orthorhombic S₈ (space group Fddd).", "Magnetism: no moments survive from a start with parallel spins.", "Band gap (PBE+D3): 2.39 eV, indirect, from Γ to a point near k = (0, 0, 0.33). The least direct gap is 2.47 eV, at Γ. Here k is in the reciprocal axes of the conventional cell."]}, "run_times": {"this_calculation": ["The learned potential PET-MAD, first guess at the structure, which DFT may not use (36 atoms): 14 s on 4 vCPUs (Intel Xeon).", "PBE+D3 single point, 2 runs (36 atoms): 23 s (64 k-points) and 29 s (18 k-points, spin-polarised) on 4 vCPUs (AMD EPYC).", "PBE+D3 relaxation (36 atoms, 18 k-points, 6 steps): 21 s on 16 vCPUs (Intel Xeon).", "PBE+D3 single point with band energies, 2 runs (36 atoms, 18 k-points): 7 s (bands at 18 k-points) and 24 s (bands at 37 k-points) on 16 vCPUs.", "PBE+D3 single point with band energies (36 atoms, 18 k-points, bands at 7 k-points): 12 s on 4 vCPUs (AMD EPYC).", "s-dftd3, D3 dispersion energies at several volumes (36 atoms): 1 s on 4 vCPUs (Intel Xeon).", "Together these used 19 vCPU-minutes."]}}